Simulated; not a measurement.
{"formula": "MgO", "space_group": "Ibam", "property": "effective masses", "method": {"name": "r²SCAN without spin–orbit coupling or phonons, as the bare bands' conductivity masses, averaged over each edge's carriers at 300 K", "program": "The DFT code and BoltzTraP2 26.3.1", "known_error": "In our tests against HSE06 with spin–orbit coupling, r²SCAN's mean masses were 8% off for the electrons of 12 semiconductors and 13% off for the holes of nine, which were mostly too light."}, "notes": ["A carrier's mass is the harmonic mean over directions.", "The distance to the next band is the least at one k-point, among the states within 0.1 eV of the edge.", "The remaining notes are on the crystal's structure and ground state.", "The gap in r²SCAN is typically 20 to 30% too narrow, by our tests."], "structure": {"cell": {"a": 6.121, "b": 14.406, "c": 4.159}, "sites": [["Mg", "8j", 0.1642, 0.1899, 0], ["Mg", "8j", 0.1662, 0.4293, 0], ["O", "8j", 0.1649, 0.8099, 0], ["O", "8j", 0.1703, 0.5706, 0]], "relaxed_in": "r²SCAN", "starting_structure": "a calculated one from the Alexandria database"}, "values": {"electron_mass_mₑ": 0.42, "electron_masses_by_direction_mₑ": {"along a": 0.38, "along b": 0.41, "along c": 0.46}, "electron_density_of_states_mass_mₑ": 0.41, "effective_density_of_conduction_states_at_300_K_per_cm3": 6.6e+18, "conduction_bottom_at": "Γ", "distance_to_the_next_conduction_band_eV": 2.96, "hole_mass_mₑ": 1.1, "hole_masses_by_direction_mₑ": {"along c": 0.58, "along b": 2.0, "along a": 2.5}, "hole_density_of_states_mass_mₑ": 1.3, "effective_density_of_valence_states_at_300_K_per_cm3": 3.9e+19, "valence_top_at": "Γ", "distance_to_the_next_valence_band_eV": 0.39}, "ground_state": {"method": "r²SCAN", "program": "dft", "energy_above_hull_meV_per_atom": 105, "magnetic_order": "none"}, "notes_on_the_results": {"notes": ["The remaining notes are on the crystal's structure and ground state.", "The crystal lies 105 meV per atom above another structure of this formula, a measured one (COD 9006768) in space group Fm-3m."]}, "run_times": {"this_property": ["r²SCAN single point with band energies, 2 runs (16 atoms, 48 k-points): 7 s (bands at 13 k-points) and 12 s (bands at 65 k-points) on 4 vCPUs (AMD EPYC).", "r²SCAN single point with band energies, 4 runs (16 atoms, 48 k-points): from 8 s (bands at 152 k-points) to 16 s (bands at 320 k-points) on 16 vCPUs (AMD EPYC), summing to 44 s.", "BoltzTraP2, band interpolation and Boltzmann transport (16 atoms, 4 bands, 355 irreducible k-points): 16 s on 4 vCPUs (Intel Xeon).", "Together these used 14 vCPU-minutes."]}}